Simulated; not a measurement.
{"formula": "Nb2CoNi3", "space_group": "P6_3/mmc", "property": "relaxed structure and formation energy", "method": {"name": "r²SCAN", "program": "dft", "known_error": "On magnetic metals in our tests, it missed measured formation enthalpies by 0.08 eV per atom and volumes by 2% on average. Its competing phases and elements may have used any of our builds. Put on one zero, their energies agreed within 0.13 meV per atom in nine of ten, but about one magnetic run in fifty ended in another state."}, "notes": ["A learned potential took the relaxation's first steps, and DFT finished it. No distortion of lower symmetry was looked for, except any that an order of spins or orbitals brings, so the crystal may be unstable against one.", "The hull is built from a list of measured and predicted phases of these elements, in the same method. Most of those were relaxed by a learned potential and then loosely by DFT, which in a few left the potential's cell as it was.", "In our tests the cohesive energies of 22 transition metals missed by 0.4 eV per atom on average, and a compound carries its elements' errors in proportion.", "The states at the Fermi level are averaged over about 0.1 eV.", "The formation energy is relative to bcc Nb, ferromagnetic fcc Co (lower in r²SCAN than its usual form) and ferromagnetic fcc Ni.", "Our list of phases has no other structure of this formula, so none was compared.", "r²SCAN puts the magnetic metals Cr, Fe and Co too low in energy beside many of their compounds, so one that has been made can seem unstable, most of all where that element is among its competing phases. In our tests, the formation energies of CoSb, Co₂P, Zr₂Co, HfCo₂, FeGe, FeSi and Cr₃Si lay about 0.1 to 0.2 eV per atom above measured ones, but those of Pt's alloys with Cr or Fe (CrPt₃, FePt, FePt₃ and Fe₃Pt) lay about as far below.", "r²SCAN can give a metal moments that are too large, or that the real one lacks, and can choose the wrong order."], "values": {"formation_energy_eV_per_atom": -0.142, "energy_above_hull_meV_per_atom": 88, "cohesive_energy_eV_per_atom": 5.4, "band_gap_eV": 0.0, "states_at_fermi_level_per_eV_per_atom": 1.29, "unenhanced_sommerfeld_coefficient_mJ_per_K2_per_mol_of_atoms": 3.05, "density_g_per_cm3": 9.11, "volume_Å3_per_atom": 12.78, "magnetic_order": "ferromagnetic", "kind_of_order_is_decided_in_this_method": true, "net_moment_μB_per_formula_unit": 2.97, "dimensions_of_bonding": 3, "is_polar": false, "nearest_neighbours_Å": {"Ni–Ni": 2.36, "Co–Ni": 2.4, "Nb–Co": 2.79}, "neighbours": {"Nb": "3 Co at 2.79 Å, 9 Ni (3 at 2.79 and 6 at 2.80 Å) and 4 Nb (3 at 2.91 and 1 at 2.95 Å)", "Co": "6 Ni at 2.40 Å and 6 Nb at 2.79 Å [icosahedron]", "Ni": "4 Ni (2 at 2.36 and 2 at 2.40 Å), 2 Co at 2.40 Å and 6 Nb (2 at 2.79 and 4 at 2.80 Å) [icosahedron]"}, "shortest_distances_of_other_pairs_Å": {"Co–Co": 3.91}, "lowest_mixture_of_other_formulas": [{"formula": "NbNi3", "space_group": "Pmmn", "share_of_atoms": 0.667, "formation_energy_eV_per_atom": -0.281, "structure_is_from": "the Materials Project"}, {"formula": "NbCo", "space_group": "Pm-3m", "share_of_atoms": 0.333, "formation_energy_eV_per_atom": -0.127, "structure_is_from": "the Materials Project"}], "energy_above_that_mixture_meV_per_atom": 88}, "structure": {"cell": {"a": 4.756, "c": 7.829}, "sites": [["Nb", "4f", "1/3", "2/3", 0.0617], ["Co", "2a", 0, 0, 0], ["Ni", "6h", 0.8317, 0.6634, 0.25]], "relaxed_in": "r²SCAN", "before_relaxation": {"source": "a calculated one from the Alexandria database", "space_group": "P6_3/mmc", "cell": {"a": 4.793, "c": 7.858}, "sites": [["Nb", "4f", "1/3", "2/3", 0.0597], ["Co", "2a", 0, 0, 0], ["Ni", "6h", 0.8319, 0.6638, 0.25]]}}, "run_times": {"relaxation_and_ground_state": ["The learned potential PET-OMat, first guess at the structure, which DFT may not use (12 atoms): 8 s on 4 vCPUs (AMD EPYC).", "r²SCAN single point, 7 runs (12 atoms): from 12 s (320 k-points, light settings) to 89 s (8×8×8 k-mesh, spin-polarised, light settings) on 4 vCPUs (Intel Xeon), summing to 5.4 min.", "r²SCAN single point, 8 runs (spin-polarised): from 17 s (12 atoms, 847 k-points) to 1.8 min (48 atoms, 80 k-points, light settings) on 16 vCPUs, summing to 7.6 min.", "r²SCAN relaxation, 3 runs (spin-polarised): from 34 s (12 atoms, 320 k-points, 6 steps) to 1.7 min (24 atoms, 192 k-points, 6 steps) on 16 vCPUs (Intel Xeon), summing to 3.2 min.", "r²SCAN single point with band energies (12 atoms, 847 k-points, bands at 138 k-points, spin-polarised): 46 s on 16 vCPUs (Intel Xeon).", "Together these used 3.5 vCPU-hours."]}}